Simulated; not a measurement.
{"material": "WB₂ on AlGaAs₂(110)", "family": "metallic compounds on III–V and II–VI semiconductors", "design": {"semiconductor": "AlGaAs2", "face": "(110)", "contact": "WB2"}, "name": "WB₂ on AlGaAs₂(110)", "semiconductor": "AlGaAs2", "semiconductor_face": "(110)", "contact": "WB2", "contact_structure": "relaxed from COD 1510852", "contact_space_group": "P6_3/mmc", "spin": "none, so any magnetic order is left out", "terminating_element": null, "segregated_element": null, "method": "Periodic cells of alternating semiconductor and contact, each with two interfaces and its own orientation of the contact, which takes the strain. The learned potential PET-MAD chose each cell's endings and arrangement. Our DFT code then relaxed all but the semiconductor's middle in r²SCAN (PAW, 480 eV). A barrier joins r²SCAN's Fermi level to the bulk's HSE06 band edges through the electrostatic potential in that middle, with spin–orbit coupling in the valence edge. It and the interface energy are means of the cell's two interfaces. The interface energy is against the bulk semiconductor and the strained contact, whose strain energy is the learned potential's, at the chemical potentials given, which are in the middle of any range that is left free, and against the pure element for any added atoms. That with no reservoir has each cell at the potentials that favour it least, of those that the two crystals allow with the difference between the two mixed elements held as given. A relaxation has settled once its forces are under 0.12 eV/Å and the next step promises under 0.03 eV, or once they are under 0.35 eV/Å and two steps have gained under 0.03 eV.", "check_against_measurements": {"summary": "This method failed its comparison with measurements on such contacts. Against 47 published barriers of cleanly laid contacts on III–V crystals, nearly all pure metals and two on an antimony-covered face, it was 0.30 eV off (root mean square), and 0.19 eV too low on average. The difference between two contacts on one crystal was 0.22 eV off, which is worse than the 0.17 eV of predicting none, though the difference between two semiconductors under one metal did beat that. These compounds, the ordered alloys and interface energies are unchecked. So these values are this method's, and aren't known to be a real contact's.", "properties": {}}, "notes": ["arsenic's chemical potential is against its layers as r²SCAN relaxed them, which lie much further apart than in grey arsenic", "every interface is clean and at 0 K; the search lets the outer 3 to 4 Å of each crystal mix, which for a reactive metal can take up most or all of the contact, as that may be only 11 Å thick", "the search is short and can miss the lowest arrangement, and the barriers have no image lowering or band bending", "the k-mesh is shifted to leave out the zone's centre, so states at a band's very edge aren't sampled; a negative barrier means that the Fermi level lies in the band, and its size is rough", "VASP supplied the band edges' small steps from the k-mesh to the true extrema, and the spin–orbit shift", "the two mixed elements' chemical potentials differ as the energies of formation of AlAs and GaAs do, or as nearly as the contact allows", "AlGaAs₂ is an ordered crystal, which stands for the alloy with equal parts", "a parent compound's calculated gap is 0.2 to 0.4 eV too narrow, so this crystal's is probably narrower than the real alloy's"], "electron_barrier_eV": 0.87, "hole_barrier_eV": 0.87, "hse06_band_gap_eV": 1.74, "interface_energy_J_per_m2": 2.07, "interface_energy_with_no_reservoir_J_per_m2": 2.47, "values_are": "means over the cells", "cells_without_a_result": 0, "barrier_standard_error_eV": 0.1, "barrier_standard_error_is": "from the 0.14 eV by which such a contact's cells usually scatter", "chemical_potentials_against_the_elements_eV": {"Al": -0.79, "Ga": -0.45, "As": -0.45, "W": -0.5, "B": -0.25}, "cells": [{"contact_face": "(0001)", "contact_strains_percent": [5.9, -0.5], "area_angstrom2": 91.0, "formula": "Al30As55B154Ga28W73", "electron_barrier_eV": 0.85, "hole_barrier_eV": 0.89, "interface_energy_J_per_m2": 1.98, "rough_electron_barriers_at_the_semiconductors_upper_and_lower_faces_from_the_field_in_its_middle_eV": [0.74, 0.95], "k_mesh": [4, 2, 1], "largest_force_eV_per_angstrom": 0.063, "relaxation_settled": true, "thickest_mixed_layer_angstrom": 0.0, "contact_atoms": 227, "contact_atoms_over_3.6_angstrom_from_the_semiconductors": 179, "structure_from_the_learned_potential": {"lattice_angstrom": [[8.029, 0.0, 0.0], [0.0, 11.333, 0.0], [-2.516, 3.267, 52.266]], "species": ["W", "W", "W", "W", "W", "W", "W", "W", "W", "W", "W", "B", "B", "B", "B", "B", "B", "B", "B", "B", "B", "B", "B", "B", "B", "B", "B", "B", "B", "B", "B", "B", "B", "W", "W", "W", "W", "W", "W", "W", "Al", "Ga", "As", "Ga", "As", "As", "Ga", "Ga", "As", "As", "Al", "Al", "Al", "As", "As", "Al", "As", "As", "As", "Ga", "As", "As", "Ga", "Ga", "Ga", "Al", "Al", "Al", "Al", "As", "As", "As", "As", "Ga", "As", "Ga", "As", "Ga", "As", "Ga", "As", "Al", "Al", "Al", "Al", "As", "As", "As", "As", "Ga", "As", "Ga", "As", "Ga", "As", "Ga", "As", "Al", "Al", "Al", "Al", "As", "As", "As", "As", "Ga", "As", "Ga", "As", "Ga", "As", "Ga", "As", "Al", "Al", "Al", "Al", "As", "As", "As", "As", "Ga", "As", "Ga", "As", "Ga", "As", "Ga", "As", "As", "As", "As", "As", "Al", "Al", "Al", "Al", "Ga", "Ga", "Ga", "As", "As", "As", "Ga", "As", "As", "As", "As", "Al", "Al", "Al", "Al", "Al", "B", "B", "B", "B", "B", "B", "B", "B", "B", "B", "B", "B", "B", "B", "B", "B", "B", "B", "B", "B", "B", "B", "W", "W", "W", "W", "W", "W", "W", "W", "W", "W", "W", "B", "B", "B", "B", "B", "B", "B", "B", "B", "B", "B", "B", "B", "B", "B", "B", "B", "B", "B", "B", "B", "B", "W", "W", "W", "W", "W", "W", "W", "W", "W", "W", "W", "B", "B", "B", "B", "B", "B", "B", "B", "B", "B", "B", "B", "B", "B", "B", "B", "B", "B", "B", "B", "B", "B", "W", "W", "W", "W", "W", "W", "W", "W", "W", "W", "W", "B", "B", "B", "B", "B", "B", "B", "B", "B", "B", "B", "B", "B", "B", "B", "B", "B", "B", "B", "B", "B", "B", "W", "W", "W", "W", "W", "W", "W", "W", "W", "W", "W", "B", "B", "B", "B", "B", "B", "B", "B", "B", "B", "B", "B", "B", "B", "B", "B", "B", "B", "B", "B", "B", "B", "W", "W", "W", "W", "W", "W", "W", "W", "W", "W", "W", "B", "B", "B", "B", "B", "B", "B", "B", "B", "B", "B", "B", "B", "B", "B", "B", "B", "B", "B", "B", "B", "B"], "cartesian_positions_angstrom": [[2.842, 5.835, -19.162], [5.767, 6.85, -19.156], [5.063, 3.774, -19.149], [0.66, 7.899, -19.15], [3.578, 8.941, -19.144], [2.134, 2.75, -19.141], [6.504, 9.973, -19.134], [4.335, 0.704, -19.12], [7.241, 1.708, -19.121], [7.972, 4.808, -19.12], [1.4, 11.001, -19.106], [2.371, 7.592, -17.652], [6.98, 8.222, -17.649], [4.072, 7.204, -17.628], [5.279, 8.598, -17.594], [4.579, 5.439, -17.597], [3.404, 4.121, -17.589], [3.873, 2.429, -17.566], [5.552, 2.081, -17.56], [4.824, 10.376, -17.55], [6.289, 5.106, -17.55], [0.21, 9.653, -17.546], [1.135, 6.173, -17.547], [0.948, 1.361, -17.542], [0.436, 3.132, -17.537], [1.887, 9.334, -17.527], [7.481, 6.485, -17.531], [1.626, 4.499, -17.521], [6.737, 3.438, -17.502], [2.669, 1.052, -17.499], [3.105, 10.711, -17.5], [7.777, 11.343, -17.489], [6.019, 0.389, -17.462], [2.903, 5.897, -16.171], [5.77, 6.792, -16.162], [2.173, 2.813, -16.159], [3.58, 8.988, -16.127], [0.664, 7.917, -16.123], [6.52, 9.868, -16.089], [7.277, 1.789, -16.083], [2.959, 0.277, -15.349], [6.714, 4.334, -15.153], [5.213, 2.001, -14.388], [4.028, 4.55, -14.348], [2.422, 7.591, -14.285], [6.852, 7.897, -14.251], [7.879, 10.823, -14.168], [4.866, 10.437, -14.153], [1.21, 1.632, -14.117], [7.809, 4.349, -12.284], [5.88, 2.818, -12.075], [1.71, 2.914, -11.987], [2.192, 8.502, -11.996], [3.847, 4.168, -11.958], [4.235, 9.859, -11.91], [6.292, 8.528, -11.867], [0.217, 9.978, -11.913], [6.068, 1.44, -10.052], [1.95, 7.056, -10.057], [7.984, 5.542, -10.142], [2.03, 1.458, -10.03], [6.034, 7.01, -10.015], [3.956, 5.687, -10.042], [4.075, 11.396, -9.997], [0.058, 11.397, -9.936], [1.986, 8.482, -8.043], [6.043, 2.844, -8.033], [6.004, 8.485, -8.036], [2.031, 2.85, -8.015], [0.022, 4.239, -8.04], [3.995, 9.905, -8.041], [4.035, 4.255, -8.034], [8.014, 9.894, -8.012], [8.029, 0.0, -6.022], [6.022, 7.089, -6.022], [8.029, 5.667, -6.022], [6.022, 1.422, -6.022], [4.015, 0.0, -6.022], [2.007, 7.089, -6.022], [4.015, 5.667, -6.022], [2.007, 1.422, -6.022], [6.022, 8.5, -4.015], [6.022, 2.833, -4.015], [2.007, 8.5, -4.015], [2.007, 2.833, -4.015], [8.029, 9.911, -4.015], [8.029, 4.245, -4.015], [4.015, 9.911, -4.015], [4.015, 4.245, -4.015], [8.029, 0.0, -2.007], [6.022, 7.089, -2.007], [8.029, 5.667, -2.007], [6.022, 1.422, -2.007], [4.015, 0.0, -2.007], [2.007, 7.089, -2.007], [4.015, 5.667, -2.007], [2.007, 1.422, -2.007], [6.022, 8.5, 0.0], [6.022, 2.833, 0.0], [2.007, 8.5, 0.0], [2.007, 2.833, 0.0], [8.029, 9.911, 0.0], [8.029, 4.245, 0.0], [4.015, 9.911, 0.0], [4.015, 4.245, 0.0], [8.029, 0.0, 2.007], [6.022, 7.089, 2.007], [8.029, 5.667, 2.007], [6.022, 1.422, 2.007], [4.015, 0.0, 2.007], [2.007, 7.089, 2.007], [4.015, 5.667, 2.007], [2.007, 1.422, 2.007], [6.022, 8.5, 4.015], [6.022, 2.833, 4.015], [2.007, 8.5, 4.015], [2.007, 2.833, 4.015], [8.029, 9.911, 4.015], [8.029, 4.245, 4.015], [4.015, 9.911, 4.015], [4.015, 4.245, 4.015], [8.029, 0.0, 6.022], [6.022, 7.089, 6.022], [8.029, 5.667, 6.022], [6.022, 1.422, 6.022], [4.015, 0.0, 6.022], [2.007, 7.089, 6.022], [4.015, 5.667, 6.022], [2.007, 1.422, 6.022], [0.018, 9.901, 8.019], [4.0, 4.248, 8.033], [8.015, 4.233, 8.035], [3.997, 9.871, 8.037], [6.011, 2.867, 7.986], [1.996, 2.856, 8.034], [1.986, 8.455, 8.046], [6.036, 8.482, 8.05], [0.072, 11.407, 9.938], [3.966, 11.41, 9.941], [3.985, 5.754, 9.967], [6.049, 1.383, 9.93], [1.892, 6.97, 10.025], [6.061, 7.019, 10.041], [7.979, 5.434, 10.157], [2.019, 1.553, 10.146], [3.914, 9.851, 11.832], [7.978, 9.914, 11.853], [4.234, 4.302, 11.934], [1.965, 8.399, 11.965], [5.992, 8.482, 11.976], [5.753, 2.455, 12.03], [0.024, 4.438, 12.458], [2.262, 2.173, 12.522], [7.86, 10.791, 13.819], [4.691, 5.02, 13.889], [6.889, 2.928, 13.902], [3.447, 3.598, 13.91], [3.254, 10.156, 13.904], [0.563, 2.562, 13.943], [2.499, 7.046, 13.936], [1.744, 3.946, 13.954], [3.958, 1.872, 13.951], [5.676, 1.517, 13.95], [1.068, 0.882, 13.966], [1.275, 5.657, 13.979], [7.599, 5.994, 13.988], [4.972, 9.793, 14.029], [2.75, 0.543, 14.01], [5.434, 8.041, 14.014], [7.118, 7.696, 14.03], [6.159, 11.158, 14.032], [6.412, 4.644, 14.055], [4.194, 6.718, 14.054], [0.317, 9.044, 14.066], [2.003, 8.701, 14.119], [1.514, 10.48, 15.547], [5.17, 3.27, 15.552], [2.987, 5.288, 15.56], [4.457, 11.521, 15.559], [7.377, 1.198, 15.562], [3.742, 8.439, 15.567], [5.923, 6.353, 15.581], [6.676, 9.46, 15.586], [0.814, 7.334, 15.606], [0.088, 4.277, 15.622], [2.241, 2.238, 15.621], [3.261, 10.147, 17.105], [6.899, 2.91, 17.114], [4.716, 4.982, 17.113], [2.544, 7.039, 17.12], [3.991, 1.898, 17.124], [1.069, 0.861, 17.122], [0.352, 9.106, 17.126], [6.188, 11.178, 17.124], [5.468, 8.082, 17.128], [7.642, 6.0, 17.143], [1.807, 3.957, 17.148], [4.465, 11.508, 17.769], [1.545, 10.475, 17.763], [6.662, 9.45, 17.782], [5.189, 3.262, 17.765], [2.272, 2.228, 17.802], [7.378, 1.2, 17.769], [5.922, 6.353, 17.782], [3.01, 5.321, 17.774], [0.08, 4.288, 17.806], [3.74, 8.421, 17.773], [0.822, 7.378, 17.789], [6.183, 11.17, 19.347], [3.263, 10.14, 19.34], [0.349, 9.109, 19.35], [6.907, 2.921, 19.349], [3.993, 1.893, 19.35], [1.07, 0.861, 19.349], [7.64, 6.013, 19.36], [4.722, 4.985, 19.345], [1.803, 3.955, 19.362], [5.455, 8.078, 19.348], [2.539, 7.048, 19.348], [5.702, 1.558, 20.899], [2.783, 0.528, 20.896], [7.893, 10.831, 20.897], [6.432, 4.648, 20.899], [3.515, 3.619, 20.9], [0.592, 2.588, 20.899], [7.165, 7.742, 20.898], [4.246, 6.711, 20.897], [1.326, 5.682, 20.901], [4.974, 9.802, 20.894], [2.057, 8.772, 20.896], [4.486, 11.513, 20.897], [1.569, 10.484, 20.897], [6.678, 9.454, 20.898], [5.216, 3.271, 20.898], [2.297, 2.24, 20.902], [7.406, 1.21, 20.898], [5.947, 6.363, 20.901], [3.029, 5.333, 20.9], [0.106, 4.3, 20.905], [3.759, 8.425, 20.896], [0.84, 7.394, 20.899], [6.182, 11.166, 22.453], [3.263, 10.137, 22.452], [0.344, 9.106, 22.453], [6.911, 2.924, 22.455], [3.993, 1.894, 22.455], [1.072, 0.863, 22.454], [7.643, 6.016, 22.456], [4.723, 4.985, 22.454], [1.803, 3.955, 22.457], [5.453, 8.077, 22.454], [2.534, 7.046, 22.454], [4.463, 11.506, 24.019], [1.543, 10.475, 24.018], [6.653, 9.445, 24.018], [5.193, 3.263, 24.021], [2.273, 2.233, 24.02], [7.383, 1.202, 24.02], [5.924, 6.354, 24.02], [3.003, 5.324, 24.02], [0.084, 4.294, 24.021], [3.734, 8.415, 24.019], [0.814, 7.384, 24.019], [6.178, 11.164, 24.672], [3.259, 10.134, 24.672], [0.339, 9.103, 24.672], [6.908, 2.922, 24.674], [3.988, 1.891, 24.673], [1.069, 0.861, 24.673], [7.639, 6.012, 24.674], [4.719, 4.982, 24.673], [1.799, 3.952, 24.675], [5.449, 8.073, 24.672], [2.529, 7.042, 24.673], [4.458, 11.506, 26.238], [1.538, 10.475, 26.237], [6.647, 9.444, 26.238], [5.188, 3.263, 26.241], [2.268, 2.233, 26.24], [7.377, 1.203, 26.239], [5.918, 6.352, 26.24], [2.998, 5.322, 26.24], [0.078, 4.292, 26.241], [3.728, 8.413, 26.238], [0.808, 7.382, 26.239], [6.154, 11.162, 27.791], [3.234, 10.13, 27.789], [0.314, 9.099, 27.789], [6.885, 2.919, 27.797], [3.965, 1.889, 27.794], [1.044, 0.859, 27.792], [7.614, 6.007, 27.796], [4.696, 4.977, 27.796], [1.775, 3.948, 27.797], [5.424, 8.068, 27.792], [2.506, 7.038, 27.793], [5.668, 1.54, 27.794], [2.747, 0.509, 27.792], [7.856, 10.812, 27.791], [6.399, 4.629, 27.798], [3.479, 3.599, 27.797], [0.558, 2.57, 27.797], [7.127, 7.719, 27.793], [4.208, 6.689, 27.795], [1.288, 5.658, 27.796], [4.937, 9.781, 27.79], [2.018, 8.75, 27.791], [4.457, 11.508, 29.342], [1.537, 10.476, 29.338], [6.646, 9.445, 29.34], [5.189, 3.264, 29.354], [2.268, 2.235, 29.35], [7.378, 1.206, 29.348], [5.917, 6.352, 29.351], [3.001, 5.322, 29.35], [0.078, 4.294, 29.355], [3.729, 8.415, 29.344], [0.807, 7.383, 29.342], [6.176, 11.168, 30.902], [3.255, 10.136, 30.9], [0.334, 9.104, 30.896], [6.906, 2.926, 30.933], [3.986, 1.893, 30.912], [1.067, 0.865, 30.908], [7.637, 6.015, 30.909], [4.722, 4.981, 30.912], [1.801, 3.954, 30.926], [5.447, 8.072, 30.921], [2.529, 7.043, 30.909], [4.457, 11.507, 31.568], [1.54, 10.476, 31.564], [6.651, 9.448, 31.566], [5.18, 3.263, 31.584], [2.272, 2.23, 31.576], [7.378, 1.196, 31.574], [5.922, 6.343, 31.576], [3.017, 5.316, 31.57], [0.084, 4.308, 31.583], [3.73, 8.419, 31.564], [0.8, 7.38, 31.566]]}, "structure_relaxed_in_r2scan": {"lattice_angstrom": [[8.029, 0.0, 0.0], [0.0, 11.333, 0.0], [-2.504, 3.268, 52.238]], "species": ["W", "W", "W", "W", "W", "W", "W", "W", "W", "W", "W", "B", "B", "B", "B", "B", "B", "B", "B", "B", "B", "B", "B", "B", "B", "B", "B", "B", "B", "B", "B", "B", "B", "W", "W", "W", "W", "W", "W", "W", "Al", "Ga", "As", "Ga", "As", "As", "Ga", "Ga", "As", "As", "Al", "Al", "Al", "As", "As", "Al", "As", "As", "As", "Ga", "As", "As", "Ga", "Ga", "Ga", "Al", "Al", "Al", "Al", "As", "As", "As", "As", "Ga", "As", "Ga", "As", "Ga", "As", "Ga", "As", "Al", "Al", "Al", "Al", "As", "As", "As", "As", "Ga", "As", "Ga", "As", "Ga", "As", "Ga", "As", "Al", "Al", "Al", "Al", "As", "As", "As", "As", "Ga", "As", "Ga", "As", "Ga", "As", "Ga", "As", "Al", "Al", "Al", "Al", "As", "As", "As", "As", "Ga", "As", "Ga", "As", "Ga", "As", "Ga", "As", "As", "As", "As", "As", "Al", "Al", "Al", "Al", "Ga", "Ga", "Ga", "As", "As", "As", "Ga", "As", "As", "As", "As", "Al", "Al", "Al", "Al", "Al", "B", "B", "B", "B", "B", "B", "B", "B", "B", "B", "B", "B", "B", "B", "B", "B", "B", "B", "B", "B", "B", "B", "W", "W", "W", "W", "W", "W", "W", "W", "W", "W", "W", "B", "B", "B", "B", "B", "B", "B", "B", "B", "B", "B", "B", "B", "B", "B", "B", "B", "B", "B", "B", "B", "B", "W", "W", "W", "W", "W", "W", "W", "W", "W", "W", "W", "B", "B", "B", "B", "B", "B", "B", "B", "B", "B", "B", "B", "B", "B", "B", "B", "B", "B", "B", "B", "B", "B", "W", "W", "W", "W", "W", "W", "W", "W", "W", "W", "W", "B", "B", "B", "B", "B", "B", "B", "B", "B", "B", "B", "B", "B", "B", "B", "B", "B", "B", "B", "B", "B", "B", "W", "W", "W", "W", "W", "W", "W", "W", "W", "W", "W", "B", "B", "B", "B", "B", "B", "B", "B", "B", "B", "B", "B", "B", "B", "B", "B", "B", "B", "B", "B", "B", "B", "W", "W", "W", "W", "W", "W", "W", "W", "W", "W", "W", "B", "B", "B", "B", "B", "B", "B", "B", "B", "B", "B", "B", "B", "B", "B", "B", "B", "B", "B", "B", "B", "B"], "cartesian_positions_angstrom": [[2.839, 5.866, -19.154], [5.764, 6.834, -19.142], [5.068, 3.783, -19.121], [0.678, 7.91, -19.149], [3.585, 8.937, -19.13], [2.127, 2.74, -19.128], [6.495, 9.974, -19.108], [4.338, 0.71, -19.084], [7.215, 1.708, -19.102], [7.976, 4.818, -19.084], [1.375, 11.0, -19.059], [2.372, 7.591, -17.623], [6.988, 8.239, -17.63], [4.081, 7.202, -17.604], [5.279, 8.614, -17.572], [4.587, 5.448, -17.562], [3.395, 4.145, -17.588], [3.858, 2.441, -17.546], [5.537, 2.101, -17.532], [4.827, 10.381, -17.538], [6.283, 5.131, -17.563], [0.219, 9.665, -17.511], [1.134, 6.184, -17.549], [0.934, 1.368, -17.526], [0.435, 3.146, -17.532], [1.894, 9.328, -17.529], [7.485, 6.499, -17.527], [1.626, 4.516, -17.503], [6.729, 3.451, -17.512], [2.656, 1.057, -17.487], [3.104, 10.715, -17.479], [7.773, 11.365, -17.469], [6.016, 0.402, -17.421], [2.889, 5.883, -16.177], [5.815, 6.801, -16.155], [2.151, 2.856, -16.177], [3.571, 8.967, -16.136], [0.673, 7.914, -16.176], [6.526, 9.898, -16.07], [7.256, 1.832, -16.091], [2.937, 0.292, -15.367], [6.766, 4.407, -15.14], [5.225, 1.945, -14.345], [3.932, 4.34, -14.414], [2.431, 7.555, -14.296], [6.872, 7.917, -14.258], [7.841, 10.911, -14.156], [4.829, 10.442, -14.17], [1.257, 1.644, -14.108], [7.794, 4.368, -12.297], [5.877, 2.829, -12.045], [1.699, 2.924, -11.988], [2.193, 8.519, -12.024], [3.83, 4.16, -11.967], [4.246, 9.854, -11.906], [6.312, 8.536, -11.877], [0.217, 10.003, -11.913], [6.068, 1.431, -10.032], [1.94, 7.063, -10.07], [7.983, 5.548, -10.145], [2.031, 1.455, -10.029], [6.034, 7.008, -10.021], [3.949, 5.691, -10.065], [4.072, 11.387, -9.994], [0.06, 11.394, -9.925], [1.987, 8.481, -8.049], [6.041, 2.853, -8.03], [6.003, 8.486, -8.043], [2.036, 2.853, -8.019], [0.024, 4.247, -8.041], [3.994, 9.907, -8.031], [4.033, 4.271, -8.039], [8.014, 9.894, -8.004], [8.029, 0.0, -6.022], [6.022, 7.089, -6.022], [8.029, 5.667, -6.022], [6.022, 1.422, -6.022], [4.015, 0.0, -6.022], [2.007, 7.089, -6.022], [4.015, 5.667, -6.022], [2.007, 1.422, -6.022], [6.022, 8.5, -4.015], [6.022, 2.833, -4.015], [2.007, 8.5, -4.015], [2.007, 2.833, -4.015], [8.029, 9.911, -4.015], [8.029, 4.245, -4.015], [4.015, 9.911, -4.015], [4.015, 4.245, -4.015], [8.029, 0.0, -2.007], [6.022, 7.089, -2.007], [8.029, 5.667, -2.007], [6.022, 1.422, -2.007], [4.015, 0.0, -2.007], [2.007, 7.089, -2.007], [4.015, 5.667, -2.007], [2.007, 1.422, -2.007], [6.022, 8.5, 0.0], [6.022, 2.833, 0.0], [2.007, 8.5, 0.0], [2.007, 2.833, 0.0], [8.029, 9.911, 0.0], [8.029, 4.245, 0.0], [4.015, 9.911, 0.0], [4.015, 4.245, 0.0], [8.029, 0.0, 2.007], [6.022, 7.089, 2.007], [8.029, 5.667, 2.007], [6.022, 1.422, 2.007], [4.015, 0.0, 2.007], [2.007, 7.089, 2.007], [4.015, 5.667, 2.007], [2.007, 1.422, 2.007], [6.022, 8.5, 4.015], [6.022, 2.833, 4.015], [2.007, 8.5, 4.015], [2.007, 2.833, 4.015], [8.029, 9.911, 4.015], [8.029, 4.245, 4.015], [4.015, 9.911, 4.015], [4.015, 4.245, 4.015], [8.029, 0.0, 6.022], [6.022, 7.089, 6.022], [8.029, 5.667, 6.022], [6.022, 1.422, 6.022], [4.015, 0.0, 6.022], [2.007, 7.089, 6.022], [4.015, 5.667, 6.022], [2.007, 1.422, 6.022], [0.005, 9.91, 8.008], [3.99, 4.258, 8.014], [7.99, 4.233, 8.015], [3.988, 9.881, 8.023], [5.986, 2.859, 7.992], [1.979, 2.868, 8.028], [1.976, 8.461, 8.047], [6.033, 8.488, 8.054], [0.001, 11.395, 9.947], [3.888, 11.41, 9.935], [4.029, 5.757, 9.95], [5.987, 1.373, 9.932], [1.907, 6.95, 9.998], [6.07, 7.055, 10.056], [7.983, 5.431, 10.15], [1.937, 1.545, 10.112], [3.776, 9.857, 11.807], [7.933, 9.9, 11.849], [4.106, 4.239, 11.867], [1.87, 8.349, 11.974], [5.867, 8.55, 11.993], [5.727, 2.463, 12.045], [0.025, 4.457, 12.511], [2.367, 2.302, 12.468], [7.863, 10.787, 13.832], [4.676, 4.987, 13.862], [6.895, 2.931, 13.905], [3.449, 3.584, 14.107], [3.288, 10.17, 13.918], [0.578, 2.566, 13.99], [2.506, 7.033, 13.95], [1.748, 3.952, 14.034], [3.958, 1.875, 14.008], [5.681, 1.52, 13.968], [1.082, 0.891, 13.981], [1.301, 5.679, 14.007], [7.614, 6.012, 14.03], [4.99, 9.783, 14.102], [2.764, 0.558, 14.025], [5.447, 8.051, 14.047], [7.139, 7.709, 14.087], [6.166, 11.149, 14.069], [6.411, 4.658, 14.088], [4.204, 6.694, 14.064], [0.333, 9.038, 14.11], [2.005, 8.704, 14.142], [1.539, 10.497, 15.548], [5.197, 3.274, 15.564], [3.023, 5.313, 15.582], [4.475, 11.518, 15.57], [7.385, 1.178, 15.566], [3.735, 8.413, 15.57], [5.934, 6.351, 15.601], [6.692, 9.474, 15.606], [0.831, 7.332, 15.625], [0.096, 4.302, 15.631], [2.226, 2.212, 15.656], [3.264, 10.136, 17.116], [6.91, 2.907, 17.117], [4.719, 4.981, 17.124], [2.541, 7.036, 17.137], [3.988, 1.886, 17.134], [1.072, 0.86, 17.136], [0.355, 9.105, 17.14], [6.192, 11.174, 17.134], [5.473, 8.078, 17.138], [7.638, 6.002, 17.151], [1.805, 3.952, 17.16], [4.478, 11.506, 17.782], [1.558, 10.475, 17.765], [6.67, 9.453, 17.795], [5.205, 3.261, 17.776], [2.284, 2.23, 17.816], [7.388, 1.2, 17.771], [5.934, 6.357, 17.796], [3.019, 5.321, 17.791], [0.09, 4.291, 17.809], [3.747, 8.418, 17.773], [0.831, 7.381, 17.808], [6.193, 11.166, 19.36], [3.277, 10.142, 19.35], [0.367, 9.11, 19.365], [6.921, 2.925, 19.37], [4.012, 1.894, 19.366], [1.083, 0.857, 19.363], [7.653, 6.014, 19.371], [4.738, 4.985, 19.358], [1.819, 3.962, 19.377], [5.467, 8.078, 19.364], [2.551, 7.05, 19.366], [5.72, 1.564, 20.909], [2.8, 0.534, 20.908], [7.911, 10.836, 20.91], [6.45, 4.651, 20.911], [3.532, 3.622, 20.915], [0.609, 2.593, 20.906], [7.181, 7.747, 20.911], [4.262, 6.716, 20.908], [1.342, 5.686, 20.915], [4.99, 9.808, 20.905], [2.073, 8.778, 20.91], [4.503, 11.515, 20.907], [1.585, 10.487, 20.907], [6.692, 9.457, 20.903], [5.233, 3.273, 20.914], [2.312, 2.243, 20.909], [7.42, 1.21, 20.908], [5.961, 6.364, 20.911], [3.045, 5.334, 20.913], [0.121, 4.304, 20.915], [3.774, 8.428, 20.902], [0.855, 7.395, 20.912], [6.195, 11.171, 22.462], [3.279, 10.138, 22.46], [0.358, 9.11, 22.464], [6.932, 2.926, 22.469], [4.007, 1.897, 22.463], [1.088, 0.875, 22.464], [7.658, 6.021, 22.464], [4.739, 4.993, 22.462], [1.814, 3.957, 22.468], [5.465, 8.084, 22.464], [2.551, 7.05, 22.462], [4.471, 11.506, 24.021], [1.55, 10.478, 24.019], [6.66, 9.446, 24.018], [5.201, 3.266, 24.021], [2.28, 2.234, 24.022], [7.39, 1.206, 24.021], [5.93, 6.355, 24.026], [3.008, 5.323, 24.024], [0.09, 4.292, 24.023], [3.738, 8.414, 24.019], [0.82, 7.385, 24.022], [6.191, 11.17, 24.684], [3.27, 10.139, 24.683], [0.35, 9.105, 24.682], [6.919, 2.922, 24.685], [3.998, 1.893, 24.686], [1.078, 0.864, 24.684], [7.65, 6.016, 24.683], [4.73, 4.987, 24.684], [1.81, 3.955, 24.684], [5.457, 8.075, 24.682], [2.539, 7.045, 24.682], [4.467, 11.509, 26.238], [1.546, 10.48, 26.238], [6.655, 9.45, 26.242], [5.194, 3.26, 26.246], [2.272, 2.233, 26.245], [7.38, 1.2, 26.24], [5.924, 6.349, 26.243], [3.007, 5.328, 26.245], [0.088, 4.295, 26.249], [3.733, 8.415, 26.24], [0.815, 7.378, 26.24], [6.156, 11.158, 27.796], [3.237, 10.127, 27.79], [0.314, 9.095, 27.788], [6.887, 2.915, 27.799], [3.966, 1.887, 27.799], [1.046, 0.857, 27.794], [7.617, 6.001, 27.804], [4.698, 4.972, 27.803], [1.779, 3.946, 27.801], [5.425, 8.067, 27.791], [2.51, 7.036, 27.8], [5.667, 1.537, 27.798], [2.746, 0.506, 27.791], [7.856, 10.809, 27.792], [6.399, 4.624, 27.8], [3.478, 3.594, 27.794], [0.557, 2.566, 27.798], [7.125, 7.714, 27.792], [4.209, 6.683, 27.797], [1.288, 5.653, 27.8], [4.937, 9.777, 27.791], [2.015, 8.745, 27.791], [4.46, 11.505, 29.335], [1.539, 10.469, 29.323], [6.645, 9.435, 29.329], [5.194, 3.262, 29.351], [2.267, 2.236, 29.348], [7.38, 1.21, 29.34], [5.917, 6.357, 29.348], [3.002, 5.318, 29.347], [0.081, 4.281, 29.354], [3.736, 8.41, 29.337], [0.811, 7.382, 29.332], [6.175, 11.174, 30.894], [3.259, 10.14, 30.897], [0.341, 9.111, 30.891], [6.912, 2.927, 30.933], [3.992, 1.9, 30.912], [1.075, 0.872, 30.903], [7.646, 6.016, 30.915], [4.725, 4.983, 30.92], [1.809, 3.953, 30.934], [5.456, 8.071, 30.916], [2.535, 7.044, 30.912], [4.467, 11.52, 31.553], [1.552, 10.476, 31.557], [6.669, 9.464, 31.562], [5.183, 3.265, 31.581], [2.279, 2.227, 31.574], [7.385, 1.201, 31.564], [5.935, 6.338, 31.57], [3.022, 5.323, 31.567], [0.102, 4.318, 31.581], [3.731, 8.419, 31.558], [0.803, 7.388, 31.558]]}}, {"contact_face": "(0001)", "contact_strains_percent": [2.6, -5.9], "area_angstrom2": 91.0, "formula": "Al28As52B169Ga24W73", "electron_barrier_eV": 0.9, "hole_barrier_eV": 0.84, "interface_energy_J_per_m2": 2.16, "k_mesh": [6, 2, 1], "largest_force_eV_per_angstrom": 0.075, "relaxation_settled": true, "thickest_mixed_layer_angstrom": 0.0, "contact_atoms": 242, "contact_atoms_over_3.6_angstrom_from_the_semiconductors": 192, "structure_from_the_learned_potential": {"lattice_angstrom": [[0.0, 5.667, 0.0], [-16.059, 0.0, 0.0], [0.838, 1.632, 49.743]], "species": ["B", "B", "B", "B", "B", "B", "B", "B", "B", "B", "B", "B", "W", "W", "W", "W", "W", "W", "W", "W", "W", "W", "W", "W", "B", "B", "B", "B", "B", "B", "B", "B", "B", "B", "B", "B", "B", "B", "B", "B", "B", "B", "B", "B", "B", "B", "B", "B", "W", "Al", "Al", "Al", "As", "As", "Al", "As", "As", "As", "As", "As", "Ga", "Ga", "As", "Ga", "Ga", "Al", "Al", "Al", "Al", "As", "As", "As", "As", "Ga", "As", "Ga", "As", "Ga", "As", "Ga", "As", "Al", "Al", "Al", "Al", "As", "As", "As", "As", "Ga", "As", "Ga", "As", "Ga", "As", "Ga", "As", "Al", "Al", "Al", "Al", "As", "As", "As", "As", "Ga", "As", "Ga", "As", "Ga", "As", "Ga", "As", "Al", "Al", "Al", "Al", "As", "As", "As", "As", "Ga", "As", "Ga", "As", "Ga", "As", "Ga", "As", "As", "As", "As", "As", "Al", "Al", "Al", "Al", "Ga", "Ga", "Ga", "Ga", "As", "As", "As", "As", "As", "As", "As", "As", "Al", "Al", "Al", "Al", "B", "B", "B", "B", "B", "B", "B", "B", "B", "B", "B", "B", "B", "B", "B", "B", "B", "B", "B", "B", "B", "B", "B", "B", "B", "W", "W", "W", "W", "W", "W", "W", "W", "W", "W", "W", "W", "B", "B", "B", "B", "B", "B", "B", "B", "B", "B", "B", "B", "B", "B", "B", "B", "B", "B", "B", "B", "B", "B", "B", "B", "W", "W", "W", "W", "W", "W", "W", "W", "W", "W", "W", "W", "B", "B", "B", "B", "B", "B", "B", "B", "B", "B", "B", "B", "B", "B", "B", "B", "B", "B", "B", "B", "B", "B", "B", "B", "W", "W", "W", "W", "W", "W", "W", "W", "W", "W", "W", "W", "B", "B", "B", "B", "B", "B", "B", "B", "B", "B", "B", "B", "B", "B", "B", "B", "B", "B", "B", "B", "B", "B", "B", "B", "W", "W", "W", "W", "W", "W", "W", "W", "W", "W", "W", "W", "B", "B", "B", "B", "B", "B", "B", "B", "B", "B", "B", "B", "B", "B", "B", "B", "B", "B", "B", "B", "B", "B", "B", "B", "W", "W", "W", "W", "W", "W", "W", "W", "W", "W", "W", "W", "B", "B", "B", "B", "B", "B", "B", "B", "B", "B", "B", "B"], "cartesian_positions_angstrom": [[-7.744, 3.034, -17.574], [-13.09, 5.863, -17.546], [-2.376, 5.872, -17.558], [-7.736, 5.874, -17.567], [-15.771, 1.621, -17.542], [-13.091, 3.046, -17.541], [-5.061, 1.614, -17.57], [-10.421, 4.457, -17.545], [-5.074, 4.462, -17.564], [-2.378, 3.038, -17.544], [-10.428, 1.624, -17.533], [-15.76, 4.456, -17.522], [-14.032, 1.623, -15.992], [-6.013, 3.017, -16.011], [-8.668, 4.459, -15.991], [-3.332, 4.467, -15.987], [-8.688, 1.62, -15.984], [-3.309, 1.612, -15.978], [-11.37, 5.866, -15.942], [-0.638, 5.873, -15.941], [-6.002, 5.894, -15.973], [-11.361, 3.047, -15.938], [-0.643, 3.038, -15.934], [-14.024, 4.456, -15.925], [-4.188, 3.037, -14.431], [-5.129, 4.427, -14.446], [-7.833, 3.028, -14.428], [-6.897, 4.42, -14.422], [-1.562, 4.465, -14.382], [-10.45, 4.464, -14.38], [-13.175, 5.911, -14.352], [-2.453, 3.04, -14.36], [-14.893, 0.245, -14.342], [-9.561, 3.043, -14.352], [-2.46, 5.87, -14.34], [-13.184, 3.001, -14.316], [-14.891, 3.003, -14.314], [-9.553, 5.869, -14.335], [-15.848, 1.621, -14.298], [-7.816, 5.874, -14.321], [-12.222, 1.622, -14.292], [-4.198, 5.872, -14.296], [-10.47, 1.623, -14.241], [-5.106, 1.66, -14.265], [-1.543, 1.621, -14.215], [-6.909, 1.663, -14.228], [-15.832, 4.486, -14.188], [-12.239, 4.49, -14.148], [-6.011, 5.714, -12.913], [-2.072, 2.907, -12.22], [-9.958, 2.914, -12.22], [-14.038, 2.857, -12.144], [-0.007, 4.207, -12.045], [-12.021, 4.207, -12.019], [-6.038, 2.648, -11.924], [-4.163, 4.155, -11.671], [-7.882, 4.187, -11.67], [-14.05, 1.425, -10.165], [-2.058, 1.462, -10.145], [-9.978, 1.468, -10.139], [-0.037, 5.756, -10.124], [-12.0, 5.761, -10.114], [-6.019, 1.206, -9.952], [-3.948, 5.619, -9.808], [-8.092, 5.626, -9.792], [-14.05, 2.838, -8.1], [-1.95, 2.801, -8.067], [-10.091, 2.806, -8.063], [-6.017, 2.829, -8.029], [-16.051, 4.279, -8.104], [-12.05, 4.281, -8.1], [-3.972, 4.164, -7.907], [-8.066, 4.161, -7.903], [-12.044, 0.0, -6.022], [-14.051, 1.422, -6.022], [-8.029, 0.0, -6.022], [-10.037, 1.422, -6.022], [-4.015, 0.0, -6.022], [-6.022, 1.422, -6.022], [0.0, 0.0, -6.022], [-2.007, 1.422, -6.022], [-14.051, 2.833, -4.015], [-10.037, 2.833, -4.015], [-6.022, 2.833, -4.015], [-2.007, 2.833, -4.015], [-12.044, 4.245, -4.015], [-8.029, 4.245, -4.015], [-4.015, 4.245, -4.015], [0.0, 4.245, -4.015], [-12.044, 0.0, -2.007], [-14.051, 1.422, -2.007], [-8.029, 0.0, -2.007], [-10.037, 1.422, -2.007], [-4.015, 0.0, -2.007], [-6.022, 1.422, -2.007], [0.0, 0.0, -2.007], [-2.007, 1.422, -2.007], [-14.051, 2.833, 0.0], [-10.037, 2.833, 0.0], [-6.022, 2.833, 0.0], [-2.007, 2.833, 0.0], [-12.044, 4.245, 0.0], [-8.029, 4.245, 0.0], [-4.015, 4.245, 0.0], [0.0, 4.245, 0.0], [-12.044, 0.0, 2.007], [-14.051, 1.422, 2.007], [-8.029, 0.0, 2.007], [-10.037, 1.422, 2.007], [-4.015, 0.0, 2.007], [-6.022, 1.422, 2.007], [0.0, 0.0, 2.007], [-2.007, 1.422, 2.007], [-14.051, 2.833, 4.015], [-10.037, 2.833, 4.015], [-6.022, 2.833, 4.015], [-2.007, 2.833, 4.015], [-12.044, 4.245, 4.015], [-8.029, 4.245, 4.015], [-4.015, 4.245, 4.015], [0.0, 4.245, 4.015], [-12.044, 0.0, 6.022], [-14.051, 1.422, 6.022], [-8.029, 0.0, 6.022], [-10.037, 1.422, 6.022], [-4.015, 0.0, 6.022], [-6.022, 1.422, 6.022], [0.0, 0.0, 6.022], [-2.007, 1.422, 6.022], [-12.046, 4.167, 7.922], [-0.028, 4.231, 8.033], [-8.009, 4.238, 8.047], [-4.027, 4.266, 8.078], [-14.085, 2.823, 8.018], [-10.006, 2.818, 8.031], [-2.026, 2.833, 8.062], [-6.022, 2.819, 8.075], [-12.06, 5.652, 9.815], [-0.01, 5.66, 10.025], [-4.02, 5.813, 10.026], [-8.037, 5.649, 10.07], [-14.07, 1.332, 9.963], [-10.046, 1.318, 9.98], [-1.971, 1.448, 10.121], [-6.062, 1.466, 10.161], [-12.082, 4.011, 11.543], [-3.926, 4.335, 11.937], [-15.967, 4.167, 11.98], [-8.184, 4.095, 12.003], [-14.065, 2.634, 12.0], [-10.115, 2.6, 12.024], [-2.018, 2.87, 12.116], [-5.92, 2.931, 12.164], [-12.134, 4.694, 13.444], [-8.648, 4.681, 14.035], [-3.332, 4.68, 14.038], [-13.999, 1.842, 14.038], [-15.786, 4.678, 14.068], [-10.424, 1.852, 14.091], [-3.326, 1.821, 14.146], [-5.083, 1.827, 14.153], [-8.68, 1.841, 14.2], [-11.34, 0.435, 14.216], [-13.082, 0.414, 14.212], [-15.767, 1.834, 14.202], [-2.385, 0.429, 14.218], [-6.017, 0.418, 14.226], [-0.656, 0.45, 14.227], [-0.669, 3.214, 14.244], [-7.741, 0.451, 14.258], [-5.124, 4.667, 14.243], [-10.421, 4.685, 14.289], [-7.736, 3.228, 14.296], [-13.088, 3.268, 14.286], [-2.393, 3.214, 14.256], [-11.335, 3.267, 14.294], [-14.004, 4.675, 14.299], [-5.997, 3.234, 14.307], [-14.906, 3.242, 15.834], [-4.199, 3.255, 15.828], [-1.521, 4.666, 15.828], [-4.2, 0.4, 15.83], [-14.914, 0.432, 15.833], [-9.549, 3.263, 15.857], [-9.547, 0.434, 15.857], [-12.237, 1.843, 15.875], [-6.924, 4.676, 15.87], [-6.871, 1.825, 15.898], [-1.541, 1.819, 15.89], [-12.232, 4.691, 15.953], [-15.855, 4.671, 17.404], [-10.492, 1.842, 17.429], [-5.134, 1.83, 17.421], [-5.152, 4.665, 17.423], [-15.852, 1.836, 17.428], [-2.47, 3.255, 17.429], [-2.476, 0.403, 17.431], [-13.186, 3.253, 17.452], [-13.186, 0.433, 17.452], [-7.826, 3.249, 17.454], [-10.487, 4.678, 17.458], [-7.83, 0.418, 17.456], [-6.894, 4.666, 18.091], [-6.883, 1.831, 18.097], [-9.564, 0.425, 18.09], [-12.241, 4.675, 18.124], [-9.564, 3.253, 18.091], [-12.245, 1.841, 18.096], [-14.923, 0.42, 18.071], [-1.531, 4.664, 18.068], [-14.922, 3.253, 18.072], [-1.536, 1.831, 18.085], [-4.211, 0.41, 18.067], [-4.21, 3.25, 18.067], [-5.143, 4.668, 19.645], [-5.137, 1.834, 19.651], [-7.821, 0.42, 19.669], [-10.494, 4.673, 19.671], [-7.821, 3.253, 19.667], [-10.499, 1.84, 19.664], [-13.182, 0.425, 19.67], [-15.854, 4.671, 19.642], [-13.181, 3.255, 19.669], [-15.853, 1.837, 19.649], [-2.47, 0.415, 19.648], [-2.469, 3.253, 19.646], [-6.036, 0.419, 21.282], [-6.035, 3.252, 21.281], [-8.716, 1.837, 21.292], [-11.396, 0.422, 21.292], [-8.716, 4.67, 21.292], [-11.395, 3.255, 21.291], [-14.075, 1.838, 21.292], [-0.688, 0.419, 21.28], [-14.075, 4.672, 21.29], [-0.688, 3.254, 21.279], [-3.361, 1.835, 21.279], [-3.362, 4.668, 21.28], [-6.948, 4.669, 21.291], [-6.947, 1.836, 21.291], [-9.628, 0.422, 21.295], [-12.307, 4.672, 21.295], [-9.628, 3.254, 21.295], [-12.308, 1.839, 21.296], [-14.986, 0.42, 21.286], [-1.599, 4.669, 21.281], [-14.986, 3.256, 21.285], [-1.599, 1.836, 21.281], [-4.272, 0.418, 21.282], [-4.272, 3.252, 21.281], [-5.15, 4.67, 22.916], [-5.149, 1.837, 22.916], [-7.827, 0.421, 22.921], [-10.505, 4.672, 22.924], [-7.827, 3.254, 22.921], [-10.505, 1.839, 22.923], [-13.182, 0.422, 22.924], [-15.858, 4.671, 22.919], [-13.182, 3.256, 22.924], [-15.858, 1.838, 22.919], [-2.474, 0.42, 22.917], [-2.474, 3.254, 22.917], [-6.896, 4.669, 24.488], [-6.895, 1.836, 24.488], [-9.573, 0.419, 24.492], [-12.25, 4.67, 24.493], [-9.573, 3.253, 24.492], [-12.25, 1.836, 24.493], [-14.926, 0.419, 24.491], [-1.543, 4.669, 24.488], [-14.926, 3.252, 24.491], [-1.543, 1.835, 24.488], [-4.219, 0.418, 24.485], [-4.219, 3.252, 24.485], [-5.152, 4.668, 25.137], [-5.152, 1.835, 25.137], [-7.829, 0.419, 25.141], [-10.506, 4.669, 25.144], [-7.829, 3.252, 25.141], [-10.506, 1.836, 25.143], [-13.182, 0.419, 25.144], [-15.857, 4.669, 25.14], [-13.182, 3.253, 25.144], [-15.857, 1.836, 25.14], [-2.474, 0.418, 25.138], [-2.474, 3.252, 25.138], [-6.898, 4.67, 26.707], [-6.898, 1.837, 26.708], [-9.576, 0.421, 26.713], [-12.252, 4.671, 26.715], [-9.576, 3.254, 26.713], [-12.252, 1.838, 26.715], [-14.927, 0.421, 26.714], [-1.542, 4.67, 26.709], [-14.927, 3.254, 26.714], [-1.542, 1.837, 26.709], [-4.219, 0.42, 26.706], [-4.219, 3.254, 26.705], [-6.004, 0.42, 28.338], [-6.004, 3.254, 28.337], [-8.686, 1.838, 28.348], [-11.36, 0.421, 28.352], [-8.686, 4.671, 28.348], [-11.36, 3.254, 28.353], [-14.033, 1.837, 28.354], [-0.646, 0.42, 28.348], [-14.033, 4.671, 28.354], [-0.646, 3.254, 28.347], [-3.321, 1.837, 28.338], [-3.321, 4.67, 28.338], [-5.091, 4.67, 28.334], [-5.091, 1.837, 28.333], [-7.774, 0.421, 28.338], [-10.45, 4.671, 28.35], [-7.774, 3.254, 28.338], [-10.45, 1.838, 28.35], [-13.123, 0.421, 28.352], [-15.795, 4.672, 28.352], [-13.124, 3.254, 28.353], [-15.795, 1.837, 28.351], [-2.41, 0.42, 28.342], [-2.41, 3.254, 28.342], [-6.907, 4.672, 29.959], [-6.903, 1.84, 29.963], [-9.584, 0.423, 29.983], [-12.255, 4.675, 29.986], [-9.585, 3.256, 29.982], [-12.256, 1.838, 29.985], [-14.926, 0.422, 29.993], [-1.542, 4.673, 29.978], [-14.931, 3.256, 29.987], [-1.541, 1.839, 29.976], [-4.224, 0.423, 29.961], [-4.221, 3.254, 29.96], [-5.16, 4.67, 31.519], [-5.16, 1.838, 31.516], [-7.835, 0.424, 31.533], [-10.516, 4.673, 31.562], [-7.84, 3.252, 31.538], [-10.518, 1.837, 31.562], [-13.188, 0.421, 31.566], [-15.86, 4.674, 31.564], [-13.189, 3.255, 31.55], [-15.859, 1.835, 31.561], [-2.484, 0.423, 31.538], [-2.479, 3.254, 31.541]]}, "structure_relaxed_in_r2scan": {"lattice_angstrom": [[0.0, 5.667, 0.0], [-16.059, 0.0, 0.0], [0.851, 1.628, 49.777]], "species": ["B", "B", "B", "B", "B", "B", "B", "B", "B", "B", "B", "B", "W", "W", "W", "W", "W", "W", "W", "W", "W", "W", "W", "W", "B", "B", "B", "B", "B", "B", "B", "B", "B", "B", "B", "B", "B", "B", "B", "B", "B", "B", "B", "B", "B", "B", "B", "B", "W", "Al", "Al", "Al", "As", "As", "Al", "As", "As", "As", "As", "As", "Ga", "Ga", "As", "Ga", "Ga", "Al", "Al", "Al", "Al", "As", "As", "As", "As", "Ga", "As", "Ga", "As", "Ga", "As", "Ga", "As", "Al", "Al", "Al", "Al", "As", "As", "As", "As", "Ga", "As", "Ga", "As", "Ga", "As", "Ga", "As", "Al", "Al", "Al", "Al", "As", "As", "As", "As", "Ga", "As", "Ga", "As", "Ga", "As", "Ga", "As", "Al", "Al", "Al", "Al", "As", "As", "As", "As", "Ga", "As", "Ga", "As", "Ga", "As", "Ga", "As", "As", "As", "As", "As", "Al", "Al", "Al", "Al", "Ga", "Ga", "Ga", "Ga", "As", "As", "As", "As", "As", "As", "As", "As", "Al", "Al", "Al", "Al", "B", "B", "B", "B", "B", "B", "B", "B", "B", "B", "B", "B", "B", "B", "B", "B", "B", "B", "B", "B", "B", "B", "B", "B", "B", "W", "W", "W", "W", "W", "W", "W", "W", "W", "W", "W", "W", "B", "B", "B", "B", "B", "B", "B", "B", "B", "B", "B", "B", "B", "B", "B", "B", "B", "B", "B", "B", "B", "B", "B", "B", "W", "W", "W", "W", "W", "W", "W", "W", "W", "W", "W", "W", "B", "B", "B", "B", "B", "B", "B", "B", "B", "B", "B", "B", "B", "B", "B", "B", "B", "B", "B", "B", "B", "B", "B", "B", "W", "W", "W", "W", "W", "W", "W", "W", "W", "W", "W", "W", "B", "B", "B", "B", "B", "B", "B", "B", "B", "B", "B", "B", "B", "B", "B", "B", "B", "B", "B", "B", "B", "B", "B", "B", "W", "W", "W", "W", "W", "W", "W", "W", "W", "W", "W", "W", "B", "B", "B", "B", "B", "B", "B", "B", "B", "B", "B", "B", "B", "B", "B", "B", "B", "B", "B", "B", "B", "B", "B", "B", "W", "W", "W", "W", "W", "W", "W", "W", "W", "W", "W", "W", "B", "B", "B", "B", "B", "B", "B", "B", "B", "B", "B", "B"], "cartesian_positions_angstrom": [[-7.74, 3.039, -17.568], [-13.088, 5.87, -17.54], [-2.375, 5.873, -17.555], [-7.733, 5.881, -17.558], [-15.768, 1.625, -17.54], [-13.092, 3.049, -17.536], [-5.053, 1.62, -17.558], [-10.419, 4.46, -17.542], [-5.067, 4.464, -17.55], [-2.378, 3.041, -17.55], [-10.425, 1.625, -17.53], [-15.76, 4.459, -17.523], [-14.024, 1.63, -15.988], [-6.023, 3.018, -15.998], [-8.655, 4.46, -15.97], [-3.33, 4.473, -15.965], [-8.685, 1.632, -15.971], [-3.291, 1.616, -15.971], [-11.373, 5.866, -15.918], [-0.637, 5.872, -15.927], [-6.004, 5.904, -15.969], [-11.359, 3.04, -15.927], [-0.64, 3.032, -15.93], [-14.028, 4.468, -15.918], [-4.202, 3.034, -14.48], [-5.12, 4.441, -14.44], [-7.826, 3.031, -14.451], [-6.922, 4.436, -14.408], [-1.563, 4.463, -14.384], [-10.465, 4.461, -14.373], [-13.178, 5.913, -14.343], [-2.449, 3.042, -14.375], [-14.917, 0.247, -14.341], [-9.581, 3.047, -14.382], [-2.446, 5.877, -14.357], [-13.189, 3.008, -14.337], [-14.906, 3.006, -14.347], [-9.588, 5.879, -14.376], [-15.851, 1.622, -14.281], [-7.844, 5.885, -14.315], [-12.244, 1.623, -14.27], [-4.18, 5.883, -14.275], [-10.492, 1.628, -14.222], [-5.095, 1.656, -14.246], [-1.543, 1.622, -14.218], [-6.938, 1.66, -14.194], [-15.845, 4.479, -14.216], [-12.252, 4.484, -14.182], [-6.016, 5.715, -12.953], [-2.092, 2.91, -12.226], [-9.955, 2.887, -12.229], [-14.026, 2.796, -12.192], [0.009, 4.188, -12.041], [-12.022, 4.196, -12.012], [-6.04, 2.658, -11.94], [-4.166, 4.161, -11.665], [-7.89, 4.175, -11.669], [-14.044, 1.42, -10.148], [-2.05, 1.471, -10.143], [-9.982, 1.476, -10.129], [-0.033, 5.75, -10.126], [-11.992, 5.751, -10.105], [-6.02, 1.225, -9.945], [-3.95, 5.628, -9.806], [-8.091, 5.625, -9.799], [-14.05, 2.842, -8.096], [-1.955, 2.806, -8.063], [-10.083, 2.81, -8.057], [-6.018, 2.836, -8.036], [-16.052, 4.281, -8.099], [-12.048, 4.28, -8.089], [-3.973, 4.169, -7.902], [-8.063, 4.168, -7.897], [-12.044, 0.0, -6.022], [-14.051, 1.422, -6.022], [-8.029, 0.0, -6.022], [-10.037, 1.422, -6.022], [-4.015, 0.0, -6.022], [-6.022, 1.422, -6.022], [0.0, 0.0, -6.022], [-2.007, 1.422, -6.022], [-14.051, 2.833, -4.015], [-10.037, 2.833, -4.015], [-6.022, 2.833, -4.015], [-2.007, 2.833, -4.015], [-12.044, 4.245, -4.015], [-8.029, 4.245, -4.015], [-4.015, 4.245, -4.015], [0.0, 4.245, -4.015], [-12.044, 0.0, -2.007], [-14.051, 1.422, -2.007], [-8.029, 0.0, -2.007], [-10.037, 1.422, -2.007], [-4.015, 0.0, -2.007], [-6.022, 1.422, -2.007], [0.0, 0.0, -2.007], [-2.007, 1.422, -2.007], [-14.051, 2.833, 0.0], [-10.037, 2.833, 0.0], [-6.022, 2.833, 0.0], [-2.007, 2.833, 0.0], [-12.044, 4.245, 0.0], [-8.029, 4.245, 0.0], [-4.015, 4.245, 0.0], [0.0, 4.245, 0.0], [-12.044, 0.0, 2.007], [-14.051, 1.422, 2.007], [-8.029, 0.0, 2.007], [-10.037, 1.422, 2.007], [-4.015, 0.0, 2.007], [-6.022, 1.422, 2.007], [0.0, 0.0, 2.007], [-2.007, 1.422, 2.007], [-14.051, 2.833, 4.015], [-10.037, 2.833, 4.015], [-6.022, 2.833, 4.015], [-2.007, 2.833, 4.015], [-12.044, 4.245, 4.015], [-8.029, 4.245, 4.015], [-4.015, 4.245, 4.015], [0.0, 4.245, 4.015], [-12.044, 0.0, 6.022], [-14.051, 1.422, 6.022], [-8.029, 0.0, 6.022], [-10.037, 1.422, 6.022], [-4.015, 0.0, 6.022], [-6.022, 1.422, 6.022], [0.0, 0.0, 6.022], [-2.007, 1.422, 6.022], [-12.058, 4.176, 7.904], [-0.042, 4.244, 8.029], [-8.022, 4.246, 8.034], [-4.033, 4.269, 8.07], [-14.098, 2.839, 8.006], [-10.018, 2.828, 8.02], [-2.034, 2.835, 8.059], [-6.034, 2.83, 8.06], [-12.076, 5.65, 9.798], [-0.027, 5.685, 10.012], [-4.045, 5.813, 10.011], [-8.057, 5.654, 10.051], [-14.082, 1.348, 9.941], [-10.067, 1.329, 9.961], [-2.002, 1.468, 10.12], [-6.084, 1.466, 10.122], [-12.108, 3.993, 11.514], [-4.016, 4.339, 11.929], [-15.995, 4.183, 11.959], [-8.175, 4.079, 11.962], [-14.104, 2.619, 12.001], [-10.127, 2.59, 12.025], [-2.058, 2.884, 12.157], [-5.957, 2.855, 12.183], [-12.148, 4.703, 13.415], [-8.631, 4.68, 14.023], [-3.298, 4.669, 14.077], [-13.997, 1.844, 14.052], [-15.77, 4.676, 14.065], [-10.406, 1.855, 14.087], [-3.305, 1.818, 14.116], [-5.057, 1.824, 14.101], [-8.652, 1.839, 14.194], [-11.328, 0.439, 14.199], [-13.062, 0.425, 14.191], [-15.761, 1.832, 14.178], [-2.383, 0.427, 14.212], [-5.983, 0.419, 14.221], [-0.639, 0.448, 14.228], [-0.637, 3.22, 14.274], [-7.728, 0.442, 14.241], [-5.088, 4.661, 14.155], [-10.426, 4.694, 14.27], [-7.736, 3.237, 14.308], [-13.076, 3.27, 14.272], [-2.374, 3.218, 14.286], [-11.323, 3.27, 14.291], [-13.972, 4.687, 14.296], [-5.981, 3.239, 14.336], [-14.894, 3.248, 15.823], [-4.197, 3.243, 15.788], [-1.5, 4.673, 15.826], [-4.202, 0.399, 15.802], [-14.919, 0.428, 15.815], [-9.552, 3.265, 15.838], [-9.533, 0.434, 15.826], [-12.223, 1.845, 15.853], [-6.91, 4.682, 15.855], [-6.882, 1.818, 15.869], [-1.525, 1.819, 15.874], [-12.226, 4.702, 15.948], [-15.849, 4.674, 17.403], [-10.491, 1.842, 17.419], [-5.133, 1.83, 17.407], [-5.147, 4.664, 17.403], [-15.842, 1.838, 17.418], [-2.462, 3.254, 17.421], [-2.468, 0.409, 17.421], [-13.175, 3.255, 17.44], [-13.179, 0.434, 17.443], [-7.826, 3.253, 17.44], [-10.486, 4.681, 17.451], [-7.825, 0.419, 17.443], [-6.884, 4.667, 18.052], [-6.872, 1.836, 18.059], [-9.558, 0.432, 18.044], [-12.237, 4.68, 18.09], [-9.56, 3.254, 18.049], [-12.234, 1.845, 18.049], [-14.917, 0.423, 18.036], [-1.524, 4.667, 18.031], [-14.915, 3.255, 18.04], [-1.536, 1.834, 18.055], [-4.205, 0.408, 18.018], [-4.206, 3.254, 18.016], [-5.141, 4.668, 19.638], [-5.144, 1.837, 19.632], [-7.825, 0.42, 19.646], [-10.493, 4.674, 19.654], [-7.83, 3.256, 19.647], [-10.504, 1.84, 19.654], [-13.187, 0.427, 19.659], [-15.859, 4.674, 19.634], [-13.188, 3.252, 19.66], [-15.855, 1.838, 19.641], [-2.482, 0.419, 19.636], [-2.476, 3.251, 19.63], [-6.047, 0.421, 21.279], [-6.046, 3.253, 21.277], [-8.726, 1.838, 21.292], [-11.405, 0.422, 21.297], [-8.726, 4.671, 21.299], [-11.404, 3.258, 21.299], [-14.084, 1.839, 21.292], [-0.701, 0.422, 21.277], [-14.084, 4.673, 21.295], [-0.698, 3.254, 21.281], [-3.372, 1.837, 21.281], [-3.374, 4.67, 21.28], [-6.961, 4.671, 21.275], [-6.96, 1.838, 21.277], [-9.641, 0.422, 21.283], [-12.322, 4.672, 21.288], [-9.642, 3.254, 21.286], [-12.319, 1.84, 21.288], [-14.999, 0.422, 21.284], [-1.611, 4.671, 21.265], [-14.998, 3.255, 21.28], [-1.61, 1.838, 21.271], [-4.287, 0.419, 21.275], [-4.287, 3.254, 21.276], [-5.157, 4.671, 22.932], [-5.143, 1.838, 22.931], [-7.825, 0.422, 22.936], [-10.504, 4.673, 22.943], [-7.822, 3.254, 22.937], [-10.502, 1.837, 22.937], [-13.175, 0.422, 22.941], [-15.852, 4.671, 22.933], [-13.183, 3.256, 22.942], [-15.865, 1.838, 22.938], [-2.467, 0.419, 22.931], [-2.469, 3.256, 22.927], [-6.881, 4.672, 24.507], [-6.88, 1.837, 24.511], [-9.556, 0.421, 24.518], [-12.232, 4.672, 24.519], [-9.556, 3.255, 24.517], [-12.234, 1.84, 24.521], [-14.911, 0.421, 24.517], [-1.529, 4.672, 24.513], [-14.914, 3.254, 24.514], [-1.527, 1.837, 24.51], [-4.203, 0.421, 24.511], [-4.204, 3.255, 24.509], [-5.154, 4.67, 25.148], [-5.153, 1.838, 25.144], [-7.83, 0.422, 25.149], [-10.506, 4.673, 25.152], [-7.83, 3.253, 25.149], [-10.508, 1.838, 25.148], [-13.185, 0.42, 25.153], [-15.861, 4.671, 25.143], [-13.185, 3.256, 25.152], [-15.862, 1.837, 25.146], [-2.479, 0.422, 25.143], [-2.478, 3.254, 25.142], [-6.894, 4.67, 26.724], [-6.886, 1.841, 26.723], [-9.556, 0.42, 26.728], [-12.236, 4.673, 26.734], [-9.56, 3.254, 26.729], [-12.256, 1.838, 26.733], [-14.915, 0.42, 26.725], [-1.537, 4.672, 26.724], [-14.915, 3.254, 26.728], [-1.53, 1.837, 26.726], [-4.209, 0.42, 26.723], [-4.204, 3.256, 26.719], [-5.982, 0.421, 28.361], [-5.982, 3.255, 28.369], [-8.664, 1.838, 28.376], [-11.34, 0.422, 28.378], [-8.664, 4.671, 28.38], [-11.339, 3.254, 28.376], [-14.012, 1.839, 28.378], [-0.626, 0.421, 28.371], [-14.012, 4.671, 28.379], [-0.626, 3.254, 28.371], [-3.302, 1.837, 28.369], [-3.303, 4.671, 28.369], [-5.07, 4.671, 28.376], [-5.068, 1.838, 28.37], [-7.751, 0.422, 28.382], [-10.426, 4.672, 28.385], [-7.751, 3.255, 28.385], [-10.425, 1.838, 28.386], [-13.102, 0.421, 28.398], [-15.772, 4.671, 28.389], [-13.102, 3.255, 28.394], [-15.773, 1.838, 28.386], [-2.39, 0.42, 28.382], [-2.388, 3.254, 28.381], [-6.886, 4.674, 30.002], [-6.883, 1.839, 30.002], [-9.57, 0.421, 30.023], [-12.236, 4.673, 30.028], [-9.566, 3.252, 30.02], [-12.227, 1.838, 30.034], [-14.91, 0.422, 30.025], [-1.514, 4.672, 30.012], [-14.91, 3.254, 30.02], [-1.523, 1.837, 30.015], [-4.204, 0.422, 30.006], [-4.204, 3.253, 30.0], [-5.144, 4.668, 31.595], [-5.144, 1.837, 31.599], [-7.823, 0.424, 31.601], [-10.503, 4.67, 31.631], [-7.831, 3.252, 31.603], [-10.506, 1.834, 31.632], [-13.179, 0.422, 31.637], [-15.846, 4.674, 31.631], [-13.175, 3.258, 31.608], [-15.844, 1.832, 31.628], [-2.468, 0.42, 31.604], [-2.46, 3.255, 31.605]]}}], "notes_on_the_results": {"notes": ["the search could add or remove atoms at the chemical potentials given, as if from a reservoir, and the interface energy includes what that gained; had the two crystals been their only source, with pure elements left over or the alloy's proportions shifted, the same cells would give 2.47 J/m², or less if those elements reacted in turn"]}, "run_times": ["structure search with the learned potential PET-MAD, 2 runs (340 to 346 atoms): 2,160 to 2,282 s each on 16 vCPUs (AMD EPYC).", "r²SCAN relaxation in our DFT code, 2 runs (340 to 346 atoms): 447 to 830 s each on 60 vCPUs (AMD EPYC).", "r²SCAN single point in our DFT code (340 atoms): 1,530 s on 60 vCPUs (Intel Xeon).", "r²SCAN single point in our DFT code (346 atoms): 374 s on 60 vCPUs (Intel Xeon)."]}